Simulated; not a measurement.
{"formula": "MgSO4", "space_group": "Pnma", "property": "Seebeck coefficient against doping and temperature", "of": {"carriers": "holes"}, "method": {"name": "Boltzmann equation at a constant relaxation time, on r²SCAN's bands with spin–orbit coupling", "program": "The DFT code and BoltzTraP2 26.3.1", "known_error": "In our only tests with gaps over 1 eV in r²SCAN, on three oxides and TiCoSb, whose gaps reach 2.2 eV, it fell short of all 14 measured coefficients, typically by a third. Our checks add no k-points between the lines that a note describes, so a value can occasionally be off by several times what they show, above all where many bands cross near an edge, as in a supercell."}, "notes": ["Each mass is that of one parabolic band with as many holes and the same conductivity or Seebeck coefficient.", "While one sign of carrier conducts, the coefficient depends on how the relaxation time changes with energy, and not on its length. The second set of values has scattering in proportion to the density of states, which in doped crystals missed measurements by more, nearly always falling short, and sometimes had the wrong sign.", "Doping only moves the Fermi level in the static crystal's bands, which is crude at 10²¹ per cm³. Phonon drag and polarons are left out, and whether the crystal can be so doped or so heated isn't calculated.", "The remaining notes are on the crystal's structure and ground state.", "The gap in r²SCAN is typically 20 to 30% too narrow, by our tests."], "caution": "Some of these results are doubtful; see the notes after them.", "values": {"net_doping_per_cm3": [1e+18, 1e+19, 1e+20, 1e+21], "seebeck_coefficient_microvolt_per_K": {"300 K": [698, 500, 304, 122], "600 K": [770, 572, 374, 180], "900 K": [810, 612, 413, 217]}, "seebeck_coefficient_with_scattering_by_density_of_states_microvolt_per_K": {"300 K": [652, 454, 261, 100], "600 K": [736, 538, 340, 149], "900 K": [774, 576, 377, 180]}, "seebeck_coefficient_by_axis_microvolt_per_K": {"a": {"300 K": [702, 504, 308, 126], "600 K": [774, 576, 378, 183], "900 K": [812, 614, 416, 219]}, "b": {"300 K": [null, null, null, null], "600 K": [null, null, null, null], "900 K": [null, null, null, null]}, "c": {"300 K": [700, 501, 305, 122], "600 K": [768, 569, 371, 175], "900 K": [804, 606, 408, 210]}}, "conductivity_over_relaxation_time_1e18_per_ohm_m_s": {"300 K": [0.011, 0.11, 1.1, 9.8], "600 K": [0.0091, 0.091, 0.9, 8.5], "900 K": [0.0073, 0.073, 0.72, 6.8]}, "conductivity_over_relaxation_time_by_axis_1e18_per_ohm_m_s": {"a": {"300 K": [0.018, 0.18, 1.8, 17], "600 K": [0.016, 0.16, 1.6, 15], "900 K": [0.013, 0.13, 1.3, 12]}, "b": {"300 K": [null, null, null, null], "600 K": [null, null, null, null], "900 K": [null, null, null, null]}, "c": {"300 K": [0.012, 0.12, 1.2, 12], "600 K": [0.011, 0.11, 1.1, 9.9], "900 K": [0.0084, 0.084, 0.83, 7.7]}}, "fermi_level_below_the_valence_band_top_eV": {"300 K": [-0.15, -0.09, -0.02, 0.06], "600 K": [-0.35, -0.23, -0.11, 0.03], "900 K": [-0.57, -0.4, -0.22, -0.02]}, "conductivity_mass_in_electron_masses": {"300 K": [2.7, 2.7, 2.7, 2.9], "600 K": [3.1, 3.1, 3.1, 3.3], "900 K": [3.9, 3.9, 3.9, 4.2]}, "seebeck_mass_in_electron_masses": {"300 K": [4.9, 4.9, 4.9, 4.6], "600 K": [4.3, 4.3, 4.2, 4.0], "900 K": [3.9, 3.9, 3.9, 3.7]}, "highest_power_factor_over_relaxation_time_1e10_W_per_m_K2_s": {"300 K": 15, "600 K": 27, "900 K": 32}, "doping_at_that_power_factor_per_cm3": {"300 K": 6e+20, "600 K": 1e+21, "900 K": 1e+21}, "seebeck_coefficient_at_that_power_factor_microvolt_per_K": {"300 K": 159, "600 K": 180, "900 K": 217}, "gap_of_these_bands_eV": 6.64}, "structure": {"cell": {"a": 8.611, "b": 6.66, "c": 4.756}, "sites": [["Mg", "4a", 0, 0, 0], ["S", "4c", 0.1788, 0.25, 0.476], ["O", "4c", 0.1244, 0.25, 0.7728], ["O", "4c", 0.3529, 0.25, 0.4613], ["O", "8d", 0.1249, 0.0674, 0.3367]], "relaxed_in": "r²SCAN", "starting_structure": "a measured one from the Crystallography Open Database"}, "ground_state": {"method": "r²SCAN", "program": "dft", "energy_above_hull_meV_per_atom": 5, "magnetic_order": "none"}, "notes_on_the_results": {"notes": ["The bands have a gap of 6.64 eV, against a gap of 6.64 eV without spin–orbit coupling.", "Within 0.3 eV of their top, the valence bands have maxima at the zone-boundary point k = (0, 0.5, 0) (one valley, shared by 2 bands), at the zone-boundary point k = (0.5, 0, 0.5) (one valley, 0.26 eV lower), at the zone-boundary point k = (0, 0, 0.5) (one valley, 0.26 eV lower) and at a point near k = (0, 0, 0.27) (2 valleys, 0.30 eV lower). Here k is in the reciprocal axes of the conventional cell. Valleys with a barrier of under 15 meV between them count as one. Where two bands cross, the interpolation can make the crossing look like a valley.", "The sums count the calculated bands' states within 1.2 eV of the band edges, with BoltzTraP2's limit on the Fermi function's argument (fd._FD_XMAX) set to 60. For the second set, our script finds the mean squared velocity at each energy in bins of 0.005 meV, on up to eight randomly shifted k-meshes.", "BoltzTraP2 interpolated the bands from 358 k-points that symmetry leaves distinct, and misses further points near the edges by about 1 meV. The crystal's lattice planes lie up to 8.6 Å apart, so each k-point near a band edge was put on a line of 12 across the zone, at right angles to those planes. As a check, the sums were repeated with lines of half as many, and with a Fourier series that is smoother from one line to the next, each time with other random shifts. That changes the given tables of Seebeck coefficients and conductivities by 4% or less, with a coefficient's size taken as at least 86 μV/K and at most 500. Any that it changes by over 5%, or doesn't give, is null, as is an axis's coefficient wherever its conductivity is. So is any mass or power factor that rests on one, or itself changes by over 10%, or whose best doping isn't settled.", "The values without an axis are for grains of all orientations side by side. It can conduct under 5% as well along b as it does at best, so the coefficient there is of little use.", "The highest power factor is sought among the dopings of 10¹⁷ to 10²¹ per cm³ that give the coefficient the carriers' own sign, and leave the Fermi level within 0.5 eV of the gap. At 600 and 900 K it is still rising at one of those limits.", "The remaining notes are on the crystal's structure and ground state.", "The crystal lies 5 meV per atom above another structure of this formula, a measured one (COD 2300128) in space group Cmcm."]}, "run_times": {"this_property": ["r²SCAN+SOC single point with band energies, 3 runs (24 atoms, 36 k-points): from 17 s (bands at 36 k-points) to 46 s (bands at 91 k-points) on 16 vCPUs (AMD EPYC), summing to 82 s.", "r²SCAN+SOC single point with band energies (24 atoms, 36 k-points, bands at 240 k-points): 3.0 min on 16 vCPUs (Intel Xeon).", "BoltzTraP2, band interpolation and Boltzmann transport, 3 runs (24 atoms, 14 bands): from 23 s (233 irreducible k-points) to 26 s (358 irreducible k-points) on 4 vCPUs (AMD EPYC), summing to 72 s.", "BoltzTraP2, band interpolation and search for valleys (24 atoms, 14 bands, 124 irreducible k-points): 2 s on 4 vCPUs (AMD EPYC).", "Together these used 76 vCPU-minutes."]}}